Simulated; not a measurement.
{"formula": "K3USn2Se6", "space_group": "C2/m", "property": "altermagnetism and spin splitting", "method": {"name": "r²SCAN+rVV10", "program": "dft", "known_error": "Its classing of a given order agreed with a second analysis for all 137 antiferromagnets in our tests, so it is as sure as the calculated order and structure."}, "notes": ["These values belong to the calculated collinear order, which may well not be the real one, and another order would have others.", "The values leave out spin–orbit coupling.", "The remaining notes are on the crystal's structure and ground state.", "A partly filled 5f shell has several states in r²SCAN, and a calculation can end in one that is up to 0.1 eV per atom above the lowest, with another gap and another ranking of the magnetic orders.", "The moments on uranium are the spins alone, without the orbital moment, which opposes the spin and is usually as large or larger. The real moments on uranium, and their order, may be quite different, or they may vanish.", "r²SCAN puts the filled 5f levels of uranium too high and the empty ones too low, so the real gap may be much wider than r²SCAN's.", "r²SCAN+rVV10 can choose the wrong magnetic order, or give one to a crystal that really has none."], "structure": {"cell": {"a": 7.474, "b": 12.929, "c": 7.775, "beta": 108.63}, "sites": [["K", "2a", 0, 0, 0], ["K", "4g", 0, 0.3249, 0], ["U", "2d", 0, 0.5, 0.5], ["Sn", "4h", 0, 0.1651, 0.5], ["Se", "4i", 0.2592, 0, 0.7085], ["Se", "8j", 0.2242, 0.3442, 0.7062]], "relaxed_in": "r²SCAN+rVV10", "starting_structure": "a calculated one from the Alexandria database"}, "values": {"is_altermagnet": false, "largest_spin_moment_within_a_sphere_μB": 1.41}, "ground_state": {"method": "r²SCAN+rVV10", "program": "dft", "energy_above_hull_meV_per_atom": 0, "magnetic_order": "antiferromagnetic"}, "notes_on_the_results": {"notes": ["In the calculated order, spins are opposed in 2/3 of the U–U pairs at 7.47 Å and in none at 7.78 Å. The real crystal's pattern can be another.", "It isn't an altermagnet, since a translation takes one spin's atoms to the other's, which makes the two spins' bands the same at every k-point. None of the orders that were searched is one."]}}